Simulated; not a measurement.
{"formula": "BaMgGe", "space_group": "P4/nmm", "property": "surface energy and work function", "of": {"face": "(1 0 0)", "termination": "BaMgGe, with BaMgGe at 2.34 Å beneath it as cut"}, "method": {"name": "r²SCAN on a slab", "program": "dft", "known_error": "In our r²SCAN tests, work functions were 0.2 eV too low on average and up to 0.7 (37 faces of 16 crystals), and five elements' mean surface energies within 21% of measurement; compounds' are untested."}, "notes": ["The surface stress is rough: in our test on one face of a metal, it went from 0.8 to 1.9 N/m with the mesh and the thickness.", "The slab is bare and stoichiometric. A learned potential (PET-OMat) chose its cut and starting positions, from which r²SCAN relaxed it. A reconstruction may have been missed, and no other thickness was tried."], "caution": "The crystal's structure or ground state is in some doubt; see the notes after the results.", "structure": {"origin_choice": 2, "cell": {"a": 4.675, "c": 7.899}, "sites": [["Ba", "2c", 0.25, 0.25, 0.3379], ["Mg", "2a", 0.75, 0.25, 0], ["Ge", "2c", 0.25, 0.25, 0.795]], "relaxed_in": "r²SCAN", "starting_structure": "a measured one from the Crystallography Open Database", "slab": {"atoms": 18, "thickness_A": 14.0, "surface_cell": {"a": 4.68, "b": 7.9, "gamma": 90.0}}}, "values": {"surface_energy_J_per_m2": 0.81, "work_function_eV": 2.62, "tensile_surface_stress_averaged_over_directions_N_per_m": 0.3, "outer_atoms_move_out_from_slab_middle_A": {"Ba": 0.05, "Mg": -0.08, "Ge": -0.26}}, "ground_state": {"method": "r²SCAN", "program": "dft", "energy_above_hull_meV_per_atom": 0, "magnetic_order": "none"}, "notes_on_the_results": {"notes": ["The cut breaks 10.8 Ba–Ge (3.47 Å), 5.4 Ba–Ba (4.18 Å), 5.4 Ba–Mg (3.55 Å), 5.4 Mg–Ge (2.84 Å) and 5.4 Mg–Mg (3.31 Å) bonds per nm², for the two new faces together.", "Another cut of this face gives 0.91 J/m².", "The remaining notes are on the crystal's structure and ground state.", "Learned potentials relaxed some other structures of this formula and put them higher, and DFT didn't calculate them, so one may still be lower."]}, "run_times": {"this_property": ["The learned potential PET-OMat, first guess at the structure, which DFT may not use (6 atoms): 12 s on 4 vCPUs (AMD EPYC).", "The learned potential PET-OMat, screening and relaxations of candidate slabs, 3 runs (at most 112 atoms): from 30 s (1 face) to 84 s (12 faces) on 16 vCPUs (Intel Xeon), summing to 2.6 min.", "r²SCAN relaxation in a fixed cell, 4 runs (cell with vacuum): from 14 s (12 atoms, 64 k-points, 3 steps) to 79 s (36 atoms, 24 k-points, 5 steps) on 16 vCPUs (AMD EPYC), summing to 2.3 min.", "r²SCAN single point, 4 runs: from 32 s (6 atoms, 1,296 k-points) to 66 s (6 atoms, 1,224 k-points) on 4 vCPUs (AMD EPYC), summing to 3.0 min.", "r²SCAN single point, 4 runs: from 18 s (18 atoms, 84 k-points, cell with vacuum) to 81 s (36 atoms, 48 k-points, cell with vacuum) on 16 vCPUs (AMD EPYC), summing to 2.4 min.", "Together these used 2.2 vCPU-hours.", "These runs were for 4 cuts of its faces together."]}}